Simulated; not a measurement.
{"material": "amorphous SiO₂/largely crystalline HfO₂ with an oxide layer of 75% Sr and 25% Ga", "family": "dipole layers between amorphous silica and largely crystalline hafnia", "design": {"dopant": "Sr", "codopant": "Ga", "share": 25}, "added_cations_1e14_per_cm2": {"Ga": 1.81, "Sr": 5.44}, "method": "Learned potentials made this structure. NEP89 quenched the two films, and PET-MAD relaxed them, and then, with every mass set to 25 u, melted the middle of the stack at 5000 K, held it at 3200 K for 4.5 ps, cooled it to 1400 K in 9 ps and then to 100 K, and relaxed it. r²SCAN at 500 eV (PAW, Γ point, dipole correction) then relaxed it for up to 12 steps, towards 0.12 eV/Å. Atoms tagged 0 stayed where the potentials put them, and those tagged 2 moved as one body. The undoped stacks' and crystalline oxides' values were calculated beforehand in the DFT code, with the same PAW files. A threshold shift is the vacuum step of a blank, which is the same stack with a layer of HfO₂, less this stack's.", "check_against_measurements": "This method missed its check: for six elements, differences between mean shifts were 0.32 V off, where 0.25 was allowed and predicting no change gives 0.44. That supports a large change's direction, and not its size. The other quantities are unchecked. No measured shift was compared for Ga. Measured with Sr alone, in other stacks: the most negative of five caps of unknown dose (Kirsch et al., Applied Physics Letters, 2008), whose shifts were 0.25 to 0.6 V in size (Sivasubramani et al., VLSI Symposium 2007).", "limits": "There is no silicon channel, gate metal or fixed charge, and the layer was put at the interface by hand. The potentials have no explicit long-range electrostatics. PET-MAD's energies favour large dipoles more than r²SCAN's do, so it probably exaggerates differences between layers. The slab's free faces can set its gap. The melt's height is fixed by an assumed volume for each oxide, which the added thickness mostly repeats.", "note": "This is one small glass. Its step scatters from glass to glass by 0.6 to 1.2 V, depending on the layer, so only the mean of many is a prediction. A state's shares are as the DFT code divides it among the atoms, and another division would give other shares.", "zero_of_the_shifts": "The blank only adds HfO₂ to HfO₂, which should shift nothing, yet its vacuum step lies 0.26 ± 0.05 V from that of the stack with no layer, for an unknown cause. So the zero of these shifts is unsure by about that much, and those from the blank were mostly more negative than the measured ones.", "threshold_shift_of_all_cells_V": {"mean": -0.777, "standard_error": 0.074, "cells": 128, "mean_from_the_stack_with_no_layer": -0.512}, "r2SCAN": {"vacuum_step_hafnia_less_silica_eV": -1.208, "slab_gap_eV": 4.114, "highest_filled_state_shares": {"O": 0.95, "Si": 0.01, "Hf": 0.03, "Sr": 0.01, "Ga": 0.0}, "lowest_empty_state_shares": {"O": 0.46, "Si": 0.01, "Hf": 0.49, "Sr": 0.03, "Ga": 0.01}, "threshold_shift_V": 0.182, "largest_force_left_eV_per_angstrom": 0.058, "dopants": {"Ga": {"effective_coordination_number": 3.88, "oxygen_bond_angstrom": 1.834, "share_of_its_oxygens_on_Si": 0.57, "share_of_its_oxygens_on_Hf": 0.29}, "Sr": {"effective_coordination_number": 5.54, "oxygen_bond_angstrom": 2.569, "share_of_its_oxygens_on_Si": 0.46, "share_of_its_oxygens_on_Hf": 0.61}}, "Si_O_Si_bridges": 43, "oxygens_on_one_Si": 10, "O_O_bonds": 0}, "structure_from_the_learned_potentials": {"cell_angstrom": [10.5, 10.5, 29.0], "elements": "O Si O Si O O O O O O Si O Si O O O O Si O Si O O O Si O O Si O O O O Si Si Si O O Si O Si O O O O O O O Si Si Si O Si O Si Si O Si O O O O Si O Si Si O O O O O O Si O O Hf O O O O O O O Hf O O Hf O O Hf Hf Hf Hf O O O O O Hf O O O O O Hf O Hf Hf Hf O Hf O Hf Hf O O O Hf O Hf Hf O O O O Hf O O O O O O Hf O O Hf O O Hf O O Hf Hf O O O O O O O O Sr Sr O Sr O Ga Sr O Ga O Sr Sr", "tags": "10001100010110110101101110011001111100011100111000100111100001000000010011211212221112221112221121211221212112211211211221221222211222112112221111111111111111111", "positions_angstrom": [[2.431, 5.264, 10.872], [8.499, 0.38, 6.496], [6.005, 5.307, 8.088], [9.253, 5.872, 7.031], [6.367, 2.471, 12.046], [7.088, 3.612, 9.826], [2.183, 1.842, 8.277], [8.112, 10.235, 7.939], [0.698, 2.908, 6.356], [6.396, 8.874, 9.182], [9.8, 2.844, 7.204], [0.877, 3.326, 10.206], [0.961, 1.916, 9.405], [5.594, 0.103, 7.47], [4.55, 4.995, 12.49], [5.557, 0.684, 13.792], [1.512, 9.627, 7.945], [6.73, 8.2, 10.606], [10.091, 1.973, 8.54], [9.462, 7.146, 9.857], [4.521, 3.966, 10.024], [7.318, 10.379, 5.484], [6.738, 1.027, 9.798], [3.852, 5.993, 13.618], [8.8, 2.198, 11.297], [7.854, 5.862, 6.199], [1.434, 7.113, 6.182], [9.646, 10.384, 12.06], [2.961, 8.246, 9.929], [1.994, 0.681, 5.916], [9.397, 4.352, 7.57], [0.36, 9.76, 11.166], [9.397, 1.377, 12.6], [3.604, 4.214, 11.356], [10.386, 5.91, 10.362], [7.107, 9.406, 11.582], [5.011, 2.874, 6.281], [5.503, 6.865, 5.981], [4.252, 7.87, 5.989], [7.988, 7.118, 10.628], [1.415, 9.191, 12.213], [0.986, 0.593, 10.364], [9.069, 6.907, 8.295], [4.816, 9.271, 5.273], [10.211, 8.565, 10.203], [3.351, 7.279, 12.679], [7.283, 2.258, 10.704], [2.5, 8.381, 8.337], [2.096, 2.129, 6.672], [8.59, 2.023, 6.474], [3.872, 8.122, 11.322], [5.71, 4.23, 5.7], [5.738, 3.947, 8.964], [0.871, 4.752, 10.999], [0.466, 4.689, 12.552], [6.561, 1.943, 13.593], [2.901, 2.996, 12.117], [1.685, 7.072, 7.801], [0.053, 6.23, 6.063], [9.991, 10.393, 6.19], [1.025, 9.971, 6.415], [5.343, 7.39, 10.999], [6.66, 10.376, 8.652], [6.28, 5.552, 6.487], [3.852, 8.416, 7.456], [5.303, 1.534, 5.399], [3.381, 3.003, 6.247], [5.571, 2.79, 7.826], [1.128, 8.597, 5.587], [8.126, 1.32, 13.67], [5.718, 0.02, 5.847], [2.946, 6.941, 5.496], [0.115, 7.825, 15.795], [7.912, 9.478, 18.173], [6.302, 9.223, 21.907], [8.66, 5.894, 14.8], [0.925, 0.22, 20.037], [6.3, 3.976, 21.908], [2.488, 5.4, 14.238], [8.053, 3.65, 23.719], [8.052, 8.902, 23.72], [4.55, 5.09, 22.202], [4.562, 5.232, 20.126], [0.499, 3.702, 15.842], [7.997, 4.103, 18.611], [9.801, 9.224, 21.904], [1.059, 1.208, 23.667], [8.051, 10.339, 22.194], [10.059, 6.624, 19.645], [0.879, 4.051, 17.76], [1.523, 3.534, 14.091], [9.804, 1.25, 21.713], [4.553, 1.208, 23.666], [2.798, 3.977, 21.909], [4.435, 2.427, 19.097], [9.603, 2.958, 18.135], [4.552, 10.338, 22.195], [4.652, 0.042, 20.099], [1.049, 3.648, 23.727], [6.798, 2.785, 17.736], [4.615, 8.696, 16.43], [6.301, 6.5, 21.717], [2.801, 7.754, 23.299], [8.061, 5.585, 20.088], [2.8, 2.501, 23.294], [9.046, 6.888, 16.375], [9.802, 2.504, 23.295], [1.301, 7.538, 19.334], [9.751, 1.371, 19.515], [1.047, 8.901, 23.721], [1.051, 5.089, 22.202], [4.697, 9.316, 18.292], [8.15, 0.056, 19.981], [2.804, 1.254, 21.707], [7.943, 2.669, 20.031], [2.791, 6.129, 19.498], [4.547, 3.648, 23.723], [6.07, 6.497, 19.551], [6.203, 1.584, 19.454], [9.804, 3.973, 21.908], [8.044, 1.211, 23.664], [0.938, 5.081, 19.998], [1.057, 6.461, 23.671], [1.05, 10.34, 22.194], [9.437, 0.323, 17.735], [2.806, 6.504, 21.715], [2.8, 9.228, 21.912], [9.801, 6.5, 21.717], [8.053, 6.46, 23.672], [9.714, 5.482, 17.883], [2.856, 1.23, 19.546], [6.299, 1.251, 21.708], [4.552, 8.898, 23.72], [6.302, 7.752, 23.299], [6.618, 5.517, 17.921], [6.254, 0.182, 17.935], [9.802, 7.756, 23.296], [4.191, 7.492, 19.023], [9.294, 8.02, 18.437], [6.299, 2.503, 23.292], [8.053, 5.09, 22.199], [4.551, 6.457, 23.676], [2.616, 5.058, 17.82], [3.001, 10.377, 18.093], [1.46, 2.43, 18.748], [7.476, 8.215, 16.467], [2.953, 2.524, 14.864], [4.28, 9.572, 11.924], [4.982, 6.153, 14.791], [6.989, 5.552, 13.198], [0.743, 7.128, 13.538], [0.158, 1.98, 13.418], [8.825, 2.218, 15.915], [6.379, 8.128, 13.811], [5.909, 9.612, 12.911], [2.926, 0.755, 13.037], [6.527, 3.122, 14.662], [5.839, 7.828, 15.488], [6.529, 8.382, 19.159], [4.759, 3.648, 16.516], [0.942, 9.238, 17.652]]}, "structure_after_r2SCAN": {"cell_angstrom": [10.5, 10.5, 29.0], "elements": "O Si O Si O O O O O O Si O Si O O O O Si O Si O O O Si O O Si O O O O Si Si Si O O Si O Si O O O O O O O Si Si Si O Si O Si Si O Si O O O O Si O Si Si O O O O O O Si O O Hf O O O O O O O Hf O O Hf O O Hf Hf Hf Hf O O O O O Hf O O O O O Hf O Hf Hf Hf O Hf O Hf Hf O O O Hf O Hf Hf O O O O Hf O O O O O O Hf O O Hf O O Hf O O Hf Hf O O O O O O O O Sr Sr O Sr O Ga Sr O Ga O Sr Sr", "tags": "10001100010110110101101110011001111100011100111000100111100001000000010011211212221112221112221121211221212112211211211221221222211222112112221111111111111111111", "positions_angstrom": [[2.38, 5.242, 10.82], [8.499, 0.38, 6.496], [6.005, 5.307, 8.088], [9.253, 5.872, 7.031], [6.256, 2.453, 11.926], [7.094, 3.643, 9.809], [2.183, 1.842, 8.277], [8.112, 10.235, 7.939], [0.698, 2.908, 6.356], [6.392, 8.867, 9.155], [9.8, 2.844, 7.204], [0.849, 3.335, 10.138], [0.961, 1.909, 9.389], [5.594, 0.103, 7.47], [4.443, 4.952, 12.432], [5.43, 0.692, 13.709], [1.512, 9.627, 7.945], [6.705, 8.205, 10.584], [10.091, 1.973, 8.54], [9.436, 7.165, 9.843], [4.495, 3.957, 9.985], [7.318, 10.379, 5.484], [6.707, 1.038, 9.763], [3.714, 5.966, 13.515], [8.752, 2.205, 11.245], [7.854, 5.862, 6.199], [1.434, 7.113, 6.182], [9.578, 10.363, 11.987], [2.92, 8.228, 9.912], [1.994, 0.681, 5.916], [9.397, 4.352, 7.57], [0.324, 9.768, 11.13], [9.285, 1.336, 12.531], [3.534, 4.163, 11.287], [10.367, 5.943, 10.34], [7.076, 9.423, 11.547], [5.011, 2.874, 6.281], [5.503, 6.865, 5.981], [4.252, 7.87, 5.989], [7.968, 7.127, 10.622], [1.353, 9.191, 12.19], [0.976, 0.596, 10.355], [9.069, 6.907, 8.295], [4.816, 9.271, 5.273], [10.181, 8.582, 10.159], [3.277, 7.263, 12.588], [7.247, 2.266, 10.652], [2.5, 8.381, 8.337], [2.096, 2.129, 6.672], [8.59, 2.023, 6.474], [3.85, 8.107, 11.272], [5.71, 4.23, 5.7], [5.738, 3.947, 8.964], [0.82, 4.745, 10.927], [0.356, 4.641, 12.454], [6.432, 1.942, 13.469], [2.83, 2.931, 12.014], [1.685, 7.072, 7.801], [0.053, 6.23, 6.063], [9.991, 10.393, 6.19], [1.025, 9.971, 6.415], [5.319, 7.374, 10.938], [6.66, 10.376, 8.652], [6.28, 5.552, 6.487], [3.852, 8.416, 7.456], [5.303, 1.534, 5.399], [3.381, 3.003, 6.247], [5.571, 2.79, 7.826], [1.128, 8.597, 5.587], [7.97, 1.251, 13.534], [5.718, 0.02, 5.847], [2.946, 6.941, 5.496], [-0.154, 7.982, 15.51], [7.519, 9.652, 17.783], [5.878, 9.359, 21.506], [8.546, 5.989, 14.484], [0.515, 0.321, 19.64], [5.876, 4.113, 21.507], [2.345, 5.377, 14.112], [7.629, 3.786, 23.318], [7.628, 9.038, 23.319], [4.126, 5.227, 21.801], [4.155, 5.397, 19.731], [0.254, 3.803, 15.622], [7.585, 4.243, 18.268], [9.377, 9.361, 21.502], [0.635, 1.344, 23.266], [7.627, 10.476, 21.792], [9.654, 6.801, 19.269], [0.526, 4.225, 17.545], [1.362, 3.515, 13.982], [9.38, 1.386, 21.311], [4.129, 1.344, 23.265], [2.374, 4.114, 21.508], [4.035, 2.567, 18.746], [9.218, 3.144, 17.837], [4.128, 10.474, 21.793], [4.237, 0.16, 19.694], [0.625, 3.784, 23.326], [6.41, 2.906, 17.424], [4.262, 8.794, 16.011], [5.877, 6.637, 21.316], [2.377, 7.89, 22.897], [7.643, 5.757, 19.699], [2.377, 2.638, 22.893], [8.768, 7.055, 16.041], [9.378, 2.64, 22.894], [0.898, 7.696, 18.962], [9.374, 1.526, 19.152], [0.623, 9.038, 23.32], [0.627, 5.225, 21.8], [4.307, 9.475, 17.856], [7.719, 0.228, 19.585], [2.38, 1.391, 21.305], [7.524, 2.846, 19.703], [2.409, 6.322, 19.122], [4.123, 3.784, 23.321], [5.664, 6.659, 19.158], [5.819, 1.715, 19.08], [9.38, 4.11, 21.506], [7.62, 1.348, 23.263], [0.535, 5.239, 19.604], [0.633, 6.597, 23.269], [0.626, 10.477, 21.792], [9.058, 0.506, 17.363], [2.382, 6.64, 21.313], [2.376, 9.365, 21.511], [9.377, 6.636, 21.316], [7.629, 6.596, 23.271], [9.343, 5.651, 17.527], [2.479, 1.358, 19.162], [5.876, 1.387, 21.307], [4.128, 9.034, 23.319], [5.878, 7.888, 22.898], [6.202, 5.663, 17.535], [5.858, 0.329, 17.525], [9.378, 7.893, 22.895], [3.795, 7.659, 18.612], [8.918, 8.215, 18.096], [5.875, 2.639, 22.891], [7.629, 5.226, 21.798], [4.128, 6.594, 23.275], [2.261, 5.202, 17.481], [2.626, 10.56, 17.655], [1.019, 2.574, 18.511], [7.17, 8.344, 16.126], [2.765, 2.494, 14.778], [4.227, 9.577, 11.821], [4.807, 6.099, 14.718], [6.848, 5.564, 12.958], [0.578, 7.101, 13.383], [-0.001, 1.957, 13.391], [8.652, 2.391, 15.621], [6.131, 8.027, 13.596], [5.828, 9.621, 12.832], [2.858, 0.706, 13.022], [6.444, 3.174, 14.468], [5.546, 7.798, 15.278], [6.128, 8.533, 18.734], [4.427, 3.822, 16.28], [0.556, 9.445, 17.332]]}, "run_times": ["melt and quench of 2 cells with the learned potential PET-MAD, 64 runs (161 atoms): 2,079 to 7,228 s each on 4 vCPUs (AMD EPYC, Intel Xeon).", "r²SCAN relaxation, 128 runs (161 atoms): 100 to 903 s each on 16 vCPUs (AMD EPYC, Intel Xeon).", "HSE06 single point, 4 runs (161 atoms): 386 to 603 s each on 16 vCPUs (AMD EPYC)."]}